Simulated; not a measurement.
{"formula": "HgSiPH", "space_group": "P3m1", "property": "effective masses", "method": {"name": "r²SCAN+rVV10 without spin–orbit coupling or phonons, as the bare bands' conductivity masses, averaged over each edge's carriers at 300 K", "program": "The DFT code and BoltzTraP2 26.3.1", "known_error": "In our tests against HSE06 with spin–orbit coupling, r²SCAN's mean masses were 8% off for the electrons of 12 semiconductors and 13% off for the holes of nine, which were mostly too light."}, "notes": ["A carrier's mass is the harmonic mean over directions.", "The distance to the next band is the least at one k-point, among the states within 0.1 eV of the edge.", "Spin–orbit coupling on its heavy atoms can change the masses markedly.", "The remaining notes are on the crystal's structure and ground state.", "The gap in r²SCAN+rVV10 is typically 20 to 30% too narrow, by our tests."], "caution": "The crystal's structure or ground state is in some doubt; see the notes after the results.", "values": {"electron_mass_mₑ": 0.23, "electron_masses_by_direction_mₑ": {"in the ab plane": 0.18, "along c": 0.47}, "electron_density_of_states_mass_mₑ": 0.64, "effective_density_of_conduction_states_at_300_K_per_cm3": 1.3e+19, "conduction_bottom_at": "M", "distance_to_the_next_conduction_band_eV": 0.52, "hole_mass_mₑ": 0.59, "hole_masses_by_direction_mₑ": {"in the ab plane": 0.47, "along c": 1.3}, "hole_density_of_states_mass_mₑ": 0.98, "effective_density_of_valence_states_at_300_K_per_cm3": 2.4e+19, "valence_top_at": "K", "distance_to_the_next_valence_band_eV": 1.74}, "structure": {"cell": {"a": 3.49, "c": 7.856}, "sites": [["Hg", "1a", 0, 0, 0], ["Si", "1b", "1/3", "2/3", 0.4833], ["P", "1c", "2/3", "1/3", 0.609], ["H", "1b", "1/3", "2/3", 0.2934]], "relaxed_in": "r²SCAN+rVV10", "starting_structure": "a calculated one from the Alexandria database"}, "ground_state": {"method": "r²SCAN+rVV10", "program": "dft", "energy_above_hull_meV_per_atom": 61, "magnetic_order": "none"}, "notes_on_the_results": {"notes": ["The remaining notes are on the crystal's structure and ground state.", "The crystal's relaxation moved far from the starting structure.", "The crystal's relaxation began in space group Cm with 4 atoms in the primitive cell, and ended within 0.03 Å of the higher symmetry of space group P3m1."]}, "run_times": {"this_property": ["r²SCAN+rVV10 single point with band energies, 5 runs (4 atoms, 120 k-points): from 21 s (bands at 266 k-points) to 28 s (bands at 304 k-points) on 4 vCPUs (Intel Xeon), summing to 2.0 min.", "BoltzTraP2, band interpolation and Boltzmann transport (4 atoms, 2 bands, 729 irreducible k-points): 12 s on 4 vCPUs (Intel Xeon).", "Together these used 8.7 vCPU-minutes."]}}